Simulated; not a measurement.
{"formula": "BaMgSnTe3", "space_group": "P2_1/m", "property": "relaxed structure and formation energy", "method": {"name": "r²SCAN+rVV10", "program": "our DFT code", "known_error": "On compounds with a large volume per atom in our tests, it missed measured formation enthalpies by 0.06 eV per atom and volumes by 1.7% on average. Its competing phases and elements may have used any of our builds. Put on one zero, their energies agreed within 0.13 meV per atom in nine of ten, but about one magnetic run in fifty ended in another state."}, "notes": ["The values with spin–orbit coupling rest on a further run, with no atom moved. All the others leave it out. In our tests on six compounds, our DFT code and VASP differed by 0.01 eV per atom on average in the coupling's effect on the formation energy.", "The hull is built from a list of measured and predicted phases of these elements, in the same method. Most of those were relaxed by a learned potential and then loosely by DFT, which in a few left the potential's cell as it was.", "A label such as Te1 counts that element's sites, in the structure's order.", "The formation energy is relative to bcc Ba, hcp Mg, grey Sn and trigonal Te.", "Our list of phases has no other structure of this formula, so none was compared.", "The gap in r²SCAN+rVV10 is typically 20 to 30% too narrow, by our tests."], "structure": {"cell": {"a": 9.555, "b": 4.581, "c": 10.359, "beta": 103.34}, "sites": [["Ba", "2e", 0.1855, 0.25, 0.2197], ["Mg", "2e", 0.0991, 0.25, 0.6083], ["Sn", "2e", 0.6568, 0.25, 0.1266], ["Te", "2e", 0.1034, 0.25, 0.8738], ["Te", "2e", 0.5611, 0.25, 0.8348], ["Te", "2e", 0.7939, 0.25, 0.4957]], "relaxed_in": "r²SCAN+rVV10", "before_relaxation": {"source": "a calculated one from the Alexandria database", "space_group": "P2_1/m", "cell": {"a": 9.755, "b": 4.608, "c": 10.494, "beta": 101.97}, "sites": [["Ba", "2e", 0.1783, 0.25, 0.2121], ["Mg", "2e", 0.0959, 0.25, 0.6043], ["Sn", "2e", 0.6525, 0.25, 0.1302], ["Te", "2e", 0.1082, 0.25, 0.8701], ["Te", "2e", 0.5689, 0.25, 0.8407], ["Te", "2e", 0.7975, 0.25, 0.5014]]}}, "values": {"formation_energy_eV_per_atom": -1.084, "energy_above_hull_meV_per_atom": 62, "cohesive_energy_eV_per_atom": 3.59, "band_gap_eV": 1.75, "gap_is_direct": false, "least_direct_gap_eV": 1.89, "density_g_per_cm3": 4.99, "volume_Å3_per_atom": 36.76, "magnetic_order": "none", "formation_energy_with_spin_orbit_eV_per_atom": -1.073, "band_gap_with_spin_orbit_eV": 1.69, "least_direct_gap_with_spin_orbit_eV": 1.77, "dimensions_of_bonding": 3, "is_polar": false, "nearest_neighbours_Å": {"Mg–Te": 2.74, "Sn–Te": 2.95, "Ba–Te": 3.47}, "neighbours": {"Ba": "7 Te at 3.47 to 3.70 Å", "Mg": "4 Te (1 at 2.74, 2 at 2.82 and 1 at 2.88 Å) [MgTe₄ tetrahedron, angles 101 to 117°]", "Sn": "5 Te (1 at 2.95, 2 at 3.18 and 2 at 3.24 Å) [SnTe₅ square pyramid; 1 more Te at 3.75 Å]", "Te1": "1 Mg at 2.74 Å, 2 Sn at 3.24 Å and 3 Ba (1 at 3.49 and 2 at 3.55 Å)", "Te2": "3 Sn (1 at 2.95 and 2 at 3.18 Å) and 2 Ba at 3.47 Å", "Te3": "3 Mg (2 at 2.82 and 1 at 2.88 Å) and 2 Ba at 3.70 Å"}, "shortest_distances_of_other_pairs_Å": {"Mg–Mg": 3.45, "Mg–Sn": 3.91}, "lowest_mixture_of_other_formulas": [{"formula": "Ba2MgTe3", "space_group": "Pnma", "share_of_atoms": 0.5, "formation_energy_eV_per_atom": -1.759, "structure_is_from": "Alexandria"}, {"formula": "SnTe", "space_group": "Fm-3m", "share_of_atoms": 0.333, "formation_energy_eV_per_atom": -0.283, "structure_is_from": "the Materials Project"}, {"formula": "MgTe", "space_group": "P6_3mc", "share_of_atoms": 0.167, "formation_energy_eV_per_atom": -1.029, "structure_is_from": "the Materials Project"}], "energy_above_that_mixture_meV_per_atom": 62}, "notes_on_the_results": {"notes": ["DFT reaches this structure both by itself and after a learned potential has taken the relaxation's first steps. No distortion of lower symmetry was looked for, except any that an order of spins or orbitals brings, so the crystal may be unstable against one.", "Through its 7 Te, Ba shares faces with 2 Ba, edges with 2 Ba, 3 Mg and 4 Sn, and corners with 3 Mg and 4 Sn. Through its 4 Te, Mg shares edges with 3 Ba and 2 Mg, and corners with 3 Ba, 2 Mg (Mg–Te–Mg 109°) and 2 Sn. Through its 5 Te, Sn shares edges with 4 Ba and 4 Sn, and corners with 4 Ba and 2 Mg.", "No moments survive from a start with parallel spins.", "The band gap is indirect, from the zone-boundary point k = (0.5, 0, 0) to a point near k = (0.01, 0, −0.12). The least direct gap lies at the zone-boundary point k = (0.5, 0, −0.5). Here k is in the reciprocal axes of the conventional cell."]}, "run_times": {"relaxation_and_ground_state": ["The learned potential PET-MAD, first guess at the structure, which DFT may not use (12 atoms): 17 s on 4 vCPUs (AMD EPYC).", "Our DFT code, r²SCAN+rVV10 single point, 3 runs (12 atoms): from 11 s (16 k-points) to 25 s (24 k-points, spin-polarised) on 4 vCPUs (AMD EPYC), summing to 60 s.", "Our DFT code, r²SCAN+rVV10 relaxation, 4 runs (12 atoms): from 7 s (24 k-points, 2 steps) to 26 s (24 k-points, 9 steps) on 16 vCPUs (AMD EPYC), summing to 56 s.", "Our DFT code, r²SCAN+rVV10 single point with band energies, 3 runs (12 atoms, 24 k-points): from 9 s (bands at 25 k-points) to 15 s (bands at 53 k-points) on 16 vCPUs (AMD EPYC), summing to 39 s.", "Our DFT code, r²SCAN+rVV10+SOC single point with band energies (12 atoms, 16 k-points, bands at 13 k-points): 18 s on 16 vCPUs (AMD EPYC).", "Together these used 35 vCPU-minutes."]}}